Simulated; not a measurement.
{"formula": "Li2In2SiS6", "space_group": "Cc", "property": "relaxed structure and ground state", "method": {"name": "optB86b-vdW", "program": "VASP 6.6.1", "in_general": "The crystal is relaxed with density functional theory in VASP, a plane-wave PAW code, using optB86b-vdW, a nonlocal van der Waals functional, with spin. DFT starts from a learned potential's guess (PET-MAD or PET-OMat) where that lies near the starting structure, and from the starting structure too where the guess goes far. A few collinear magnetic orders are tried wherever a moment survives, and the relaxation keeps the starting symmetry unless such an order lowers it. All this is at 0 K, for perfectly ordered crystals, without zero-point energy, spin–orbit coupling or a Hubbard U. VASP gives the energies, forces and stresses, and our own optimiser moves the atoms and the cell, with the stress corrected for the finite cutoff."}, "values": {"volume_Å3_per_atom": 21.85, "density_g_per_cm3": 3.2, "formation_energy_eV_per_atom": -0.916, "band_gap_eV": 2.05, "least_direct_gap_eV": 2.05, "magnetic_order": "none"}, "structure": {"cell": {"a": 12.109, "b": 6.999, "c": 12.099, "beta": 110.32}, "sites": [["Li", "4a", 0, 0.1028, 0], ["Li", "4a", 0.2096, 0.3004, 0.6618], ["In", "4a", 0.024, 0.3973, 0.3115], ["In", "4a", 0.3433, 0.0715, 0.0066], ["Si", "4a", 0.2757, 0.2338, 0.2499], ["S", "4a", 0.0187, 0.2509, 0.4966], ["S", "4a", 0.1987, 0.2665, 0.0637], ["S", "4a", 0.2047, 0.0167, 0.7986], ["S", "4a", 0.2311, 0.4793, 0.3305], ["S", "4a", 0.3945, 0.2357, 0.619], ["S", "4a", 0.4622, 0.2447, 0.3031]], "relaxed_in": "optB86b-vdW", "starting_structure": "a measured one from the Crystallography Open Database", "before_relaxation": {"space_group": "Cc", "cell": {"a": 12.074, "b": 7.022, "c": 12.08, "beta": 110.06}, "sites": [["Li", "4a", 0, 0.0979, 0], ["Li", "4a", 0.2106, 0.3069, 0.6538], ["In", "4a", 0.0235, 0.402, 0.3089], ["In", "4a", 0.3443, 0.0703, 0.0039], ["Si", "4a", 0.2761, 0.2326, 0.2491], ["S", "4a", 0.0171, 0.2553, 0.4912], ["S", "4a", 0.2023, 0.2611, 0.0637], ["S", "4a", 0.2066, 0.0141, 0.7994], ["S", "4a", 0.2287, 0.4776, 0.3252], ["S", "4a", 0.397, 0.2287, 0.6183], ["S", "4a", 0.4616, 0.2431, 0.3035]]}}, "measured": ["Measured at an unlisted temperature: a = 12.074 Å, b = 7.022 Å, c = 12.080 Å and β = 110.06° (Yin et al., Inorganic Chemistry, 2012; COD 4329223). The relaxed volume is 0.1% smaller. In the measured cell, the relaxed fractional coordinates put every atom within 0.09 Å of its measured place."], "notes_on_the_results": {"notes": ["Relaxed Li₂In₂SiS₆: space group Cc, 22 atoms in the primitive cell, 21.85 Å³ per atom, 3.20 g/cm³", "Neighbours: Li1 and Li2 have 4 S at 2.49 to 2.60 Å [LiS₄, with angles of 86 to 123°]. In1 and In2 have 4 S at 2.48 to 2.54 Å [InS₄, with angles of 93 to 119°]. Si has 4 S (2 at 2.12, 1 at 2.13 and 1 at 2.14 Å) [SiS₄ tetrahedron, angles 104 to 116°]. S1 and S5 have 2 In at 2.48 to 2.50 Å and 2 Li at 2.49 to 2.51 Å. S2, S3, S4 and S6 have 1 Si at 2.12 to 2.14 Å, 1 In at 2.50 to 2.54 Å and 1 Li at 2.50 to 2.60 Å. The shortest Li–Si distance is 3.44 Å, In–Si 3.51 Å, In–In 3.74 Å, Li–In 3.80 Å and Li–Li 3.85 Å.", "DFT ends in this structure both from the starting structure and from a learned potential's guess.", "Formation energy: −0.916 eV per atom, from bcc Li (space group Im-3m), tetragonal In (space group I4/mmm), Si (space group Fd-3m) and orthorhombic S₈ (space group Fddd).", "Magnetism: no moments survive from a start with parallel spins.", "Band gap (optB86b-vdW): 2.05 eV, direct, at Γ."]}, "run_times": {"this_calculation": ["The learned potential PET-MAD, first guess at the structure, which DFT may not use (22 atoms): 13 s on 4 vCPUs (AMD EPYC).", "VASP, optB86b-vdW single point, 3 runs (22 atoms): from 93 s (15 k-points, spin-polarised, light settings) to 2.5 min (63 k-points) on 32 vCPUs, summing to 6.0 min.", "The learned potential PET-OMat, finite-difference Hessian to precondition DFT's relaxation, 2 runs (22 atoms): 12 to 14 s each on 4 vCPUs (AMD EPYC).", "VASP, optB86b-vdW relaxation, 2 runs (22 atoms): 2.9 min (15 k-points, 3 steps) and 3.4 min (9 k-points, 5 steps) on 32 vCPUs (Intel Xeon).", "VASP, optB86b-vdW single point with band energies (22 atoms, 24 k-points, bands at 59 k-points): 5.5 min on 32 vCPUs (AMD EPYC).", "Together these used 9.6 vCPU-hours."]}}